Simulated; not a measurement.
{"material": "amorphous Hf₀.₆Al₀.₄O₁.₃₁N₀.₃₃ on 4H-SiC", "family": "amorphous insulators on GaN and silicon carbide", "design": {"channel": "4H-SiC", "host": "Hf", "guest": "Al", "share": 0.4, "nitrogen": 0.2}, "what": "one periodic stack of amorphous Hf₀.₆Al₀.₄O₁.₃₁N₀.₃₃ and 4H-SiC(0001), with two interfaces", "formula": "Al16Hf24C120H24N16O60Si120", "method": "Quenched from the melt with the learned potential PET-MAD, and partly relaxed in r²SCAN with the channel's inner planes held. The barriers use this stack's line-up, HSE06 edges for the channel, and dielectric-dependent PBE0 edges for the vibrating glass. The channel is two mirrored halves, whose backs are capped with hydrogen and face each other across a gap.", "check_against_measurements": {"summary": "Barriers for holes were compared with 18 photoemission values from three groups, mostly of simple oxides on GaN. A change of insulator within one group's values was 0.63 eV off, against 1.03 eV for predicting no change, but among the metal oxides alone it was hardly better than predicting no change. Barriers for electrons failed the same check (1.6 eV off, no better than no change), and oxynitrides, the interface's own dipole and the other properties are unchecked.", "properties": {"barrier for holes": {"bar": "missed, with an error in a change of 0.63 eV, where 0.5 was allowed and predicting no change gives 1.03", "least_change_taken_as_resolved": "0.65 eV"}}, "failed": {"barrier for electrons": "an error in a change of 1.63 eV, against a bar of 0.50 and 1.60 for predicting no change"}}, "known_limit": "Against 12 measured cases on GaN and SiC, ten of this method's conduction edges were within about 0.8 eV, as often high as low. MgO's was about 3 eV too low, and that of an oxide of Al and Ti 1.5 eV too high. So a change in the barrier for electrons between insulators was no better than predicting none.", "caveats": ["By our own rule, a cell is partly crystallised if its cations' strongest Bragg peak is over half a perfect crystal's. Glassy ones have 0.15 to 0.4 of it, and some lie between.", "The hybrid's gaps of these glasses can miss those of real films by about 2 eV either way. Silica's is 9.9 eV against a measured 8.9 (Afanas'ev and Stesmans, 2000), and MgO's barriers on GaN are 2.3 eV for holes and 0.1 for electrons, against a measured 1.2 and 2.8 (Supardan and colleagues, 2019)."], "against_photoemission": "This very pair wasn't compared. In the check's Al₂Hf₂O₇ on 4H-SiC, the insulator's conduction edge over the channel's valence edge is 0.24 eV below one group's measured value, and the barrier for holes is 1.01 eV above one group's measured value. Nitrogen moves the valence edge, and this design may miss by another amount.", "quench_ps": 13.8, "partly_crystallised": false, "strongest_bragg_peak_of_the_cations": 0.291, "barriers_ev": {"electrons": 0.577, "holes": 1.354}, "r2scan_gap_at_one_k_point_ev": 2.516, "largest_force_left_ev_angstrom": 0.386, "structure_from_learned_potential": {"lattice_angstrom": [[9.228, 5.328, 0.0], [-9.228, 5.328, 0.0], [0.0, 0.0, 44.473]], "sites_fractional": [["Si", 0.0033, 0.507, 0.6171], ["Si", 0.1684, 0.8368, 0.6151], ["Si", 0.9998, 0.0009, 0.617], ["Si", 0.1683, 0.3336, 0.6166], ["Si", 0.3363, 0.667, 0.6164], ["Si", 0.3326, 0.1651, 0.6151], ["Si", 0.4983, 0.4964, 0.6169], ["Si", 0.6691, 0.8329, 0.6147], ["Si", 0.5013, 0.0013, 0.6159], ["Si", 0.6658, 0.3326, 0.616], ["Si", 0.8374, 0.6704, 0.6156], ["Si", 0.8348, 0.1707, 0.6159], ["C", 0.169, 0.6689, 0.6026], ["C", 0.3349, 0.0009, 0.6015], ["C", 0.1655, 0.1664, 0.6022], ["C", 0.3338, 0.4998, 0.6022], ["C", 0.5023, 0.8342, 0.6018], ["C", 0.4997, 0.3324, 0.6017], ["C", 0.6669, 0.6647, 0.6025], ["C", 0.8346, 0.0024, 0.6022], ["C", 0.6678, 0.1675, 0.6016], ["C", 0.835, 0.5016, 0.6029], ["C", 0.0019, 0.8364, 0.6014], ["C", 0.0031, 0.3386, 0.6031], ["Si", 0.1668, 0.6666, 0.5597], ["Si", 0.3337, 0.0003, 0.5593], ["Si", 0.1662, 0.1664, 0.5597], ["Si", 0.3333, 0.4998, 0.5598], ["Si", 0.5005, 0.8335, 0.5595], ["Si", 0.4998, 0.3332, 0.5595], ["Si", 0.6663, 0.6658, 0.5597], ["Si", 0.8335, 0.0005, 0.5596], ["Si", 0.6666, 0.1665, 0.5595], ["Si", 0.8338, 0.5002, 0.5599], ["Si", 0.0004, 0.8343, 0.5594], ["Si", 0.0008, 0.3348, 0.56], ["C", 0.1667, 0.5, 0.5455], ["C", 0.3333, 0.8333, 0.5455], ["C", 0.1667, 1.0, 0.5455], ["C", 0.3333, 0.3333, 0.5455], ["C", 0.5, 0.6667, 0.5455], ["C", 0.5, 0.1667, 0.5455], ["C", 0.6667, 0.5, 0.5455], ["C", 0.8333, 0.8333, 0.5455], ["C", 0.6667, 1.0, 0.5455], ["C", 0.8333, 0.3333, 0.5455], ["C", 0.0, 0.6667, 0.5455], ["C", 0.0, 0.1667, 0.5455], ["Si", 0.1667, 0.5, 0.503], ["Si", 0.3333, 0.8333, 0.503], ["Si", 0.1667, 1.0, 0.503], ["Si", 0.3333, 0.3333, 0.503], ["Si", 0.5, 0.6667, 0.503], ["Si", 0.5, 0.1667, 0.503], ["Si", 0.6667, 0.5, 0.503], ["Si", 0.8333, 0.8333, 0.503], ["Si", 0.6667, 1.0, 0.503], ["Si", 0.8333, 0.3333, 0.503], ["Si", 0.0, 0.6667, 0.503], ["Si", 0.0, 0.1667, 0.503], ["C", 0.1667, 0.6667, 0.4888], ["C", 0.3333, 0.0, 0.4888], ["C", 0.1667, 0.1667, 0.4888], ["C", 0.3333, 0.5, 0.4888], ["C", 0.5, 0.8333, 0.4888], ["C", 0.5, 0.3333, 0.4888], ["C", 0.6667, 0.6667, 0.4888], ["C", 0.8333, 0.0, 0.4888], ["C", 0.6667, 0.1667, 0.4888], ["C", 0.8333, 0.5, 0.4888], ["C", 0.0, 0.8333, 0.4888], ["C", 0.0, 0.3333, 0.4888], ["Si", 0.1667, 0.6667, 0.4463], ["Si", 0.3333, 0.0, 0.4463], ["Si", 0.1667, 0.1667, 0.4463], ["Si", 0.3333, 0.5, 0.4463], ["Si", 0.5, 0.8333, 0.4463], ["Si", 0.5, 0.3333, 0.4463], ["Si", 0.6667, 0.6667, 0.4463], ["Si", 0.8333, 0.0, 0.4463], ["Si", 0.6667, 0.1667, 0.4463], ["Si", 0.8333, 0.5, 0.4463], ["Si", 0.0, 0.8333, 0.4463], ["Si", 0.0, 0.3333, 0.4463], ["C", 1.0, 0.5, 0.4323], ["C", 0.1667, 0.8333, 0.4323], ["C", 0.0, 0.0, 0.4323], ["C", 0.1667, 0.3333, 0.4323], ["C", 0.3333, 0.6667, 0.4323], ["C", 0.3333, 0.1667, 0.4323], ["C", 0.5, 0.5, 0.4323], ["C", 0.6667, 0.8333, 0.4323], ["C", 0.5, 1.0, 0.4323], ["C", 0.6667, 0.3333, 0.4323], ["C", 0.8333, 0.6667, 0.4323], ["C", 0.8333, 0.1667, 0.4323], ["Si", 1.0, 0.5, 0.3897], ["Si", 0.1667, 0.8333, 0.3897], ["Si", 0.0, 0.0, 0.3897], ["Si", 0.1667, 0.3333, 0.3897], ["Si", 0.3333, 0.6667, 0.3897], ["Si", 0.3333, 0.1667, 0.3897], ["Si", 0.5, 0.5, 0.3897], ["Si", 0.6667, 0.8333, 0.3897], ["Si", 0.5, 1.0, 0.3897], ["Si", 0.6667, 0.3333, 0.3897], ["Si", 0.8333, 0.6667, 0.3897], ["Si", 0.8333, 0.1667, 0.3897], ["C", 0.1667, 0.6667, 0.3756], ["C", 0.3333, 0.0, 0.3756], ["C", 0.1667, 0.1667, 0.3756], ["C", 0.3333, 0.5, 0.3756], ["C", 0.5, 0.8333, 0.3756], ["C", 0.5, 0.3333, 0.3756], ["C", 0.6667, 0.6667, 0.3756], ["C", 0.8333, 0.0, 0.3756], ["C", 0.6667, 0.1667, 0.3756], ["C", 0.8333, 0.5, 0.3756], ["C", 0.0, 0.8333, 0.3756], ["C", 0.0, 0.3333, 0.3756], ["H", 0.1667, 0.6667, 0.3515], ["H", 0.3333, 0.0, 0.3515], ["H", 0.1667, 0.1667, 0.3515], ["H", 0.3333, 0.5, 0.3515], ["H", 0.5, 0.8333, 0.3515], ["H", 0.5, 0.3333, 0.3515], ["H", 0.6667, 0.6667, 0.3515], ["H", 0.8333, 0.0, 0.3515], ["H", 0.6667, 0.1667, 0.3515], ["H", 0.8333, 0.5, 0.3515], ["H", 0.0, 0.8333, 0.3515], ["H", 0.0, 0.3333, 0.3515], ["Si", 0.9959, 0.4999, 0.0005], ["Si", 0.162, 0.8349, 0.9993], ["Si", 0.0012, 0.0042, 0.0005], ["Si", 0.1656, 0.3345, 0.0025], ["Si", 0.3252, 0.668, 0.9997], ["Si", 0.3359, 0.169, 0.9974], ["Si", 0.4941, 0.5032, 0.0021], ["Si", 0.6653, 0.8355, 0.0003], ["Si", 0.5015, 0.0019, 0.9988], ["Si", 0.6639, 0.3376, 0.9975], ["Si", 0.8312, 0.671, 0.9994], ["Si", 0.8357, 0.1711, 0.9986], ["C", 0.1604, 0.6684, 0.0144], ["C", 0.3328, 0.001, 0.0124], ["C", 0.1693, 0.168, 0.014], ["C", 0.3294, 0.5032, 0.0153], ["C", 0.4971, 0.8341, 0.0135], ["C", 0.4986, 0.3356, 0.0133], ["C", 0.665, 0.6684, 0.0143], ["C", 0.8336, 0.0037, 0.0139], ["C", 0.6673, 0.1709, 0.0127], ["C", 0.8302, 0.5026, 0.0131], ["C", 0.9971, 0.8357, 0.0138], ["C", 0.9987, 0.3357, 0.0146], ["Si", 0.1655, 0.667, 0.0566], ["Si", 0.3334, 0.0002, 0.0558], ["Si", 0.1677, 0.1665, 0.0566], ["Si", 0.3327, 0.5008, 0.0572], ["Si", 0.4994, 0.8337, 0.0562], ["Si", 0.4998, 0.333, 0.0562], ["Si", 0.6668, 0.6671, 0.0568], ["Si", 0.8334, 0.001, 0.0564], ["Si", 0.6669, 0.1676, 0.0558], ["Si", 0.8325, 0.5003, 0.0562], ["Si", 0.9994, 0.8335, 0.0565], ["Si", 0.9993, 0.3337, 0.0569], ["C", 0.1667, 0.5, 0.0706], ["C", 0.3333, 0.8333, 0.0706], ["C", 0.1667, 1.0, 0.0706], ["C", 0.3333, 0.3333, 0.0706], ["C", 0.5, 0.6667, 0.0706], ["C", 0.5, 0.1667, 0.0706], ["C", 0.6667, 0.5, 0.0706], ["C", 0.8333, 0.8333, 0.0706], ["C", 0.6667, 1.0, 0.0706], ["C", 0.8333, 0.3333, 0.0706], ["C", 0.0, 0.6667, 0.0706], ["C", 0.0, 0.1667, 0.0706], ["Si", 0.1667, 0.5, 0.1132], ["Si", 0.3333, 0.8333, 0.1132], ["Si", 0.1667, 1.0, 0.1132], ["Si", 0.3333, 0.3333, 0.1132], ["Si", 0.5, 0.6667, 0.1132], ["Si", 0.5, 0.1667, 0.1132], ["Si", 0.6667, 0.5, 0.1132], ["Si", 0.8333, 0.8333, 0.1132], ["Si", 0.6667, 1.0, 0.1132], ["Si", 0.8333, 0.3333, 0.1132], ["Si", 0.0, 0.6667, 0.1132], ["Si", 0.0, 0.1667, 0.1132], ["C", 0.1667, 0.6667, 0.1274], ["C", 0.3333, 0.0, 0.1274], ["C", 0.1667, 0.1667, 0.1274], ["C", 0.3333, 0.5, 0.1274], ["C", 0.5, 0.8333, 0.1274], ["C", 0.5, 0.3333, 0.1274], ["C", 0.6667, 0.6667, 0.1274], ["C", 0.8333, 0.0, 0.1274], ["C", 0.6667, 0.1667, 0.1274], ["C", 0.8333, 0.5, 0.1274], ["C", 0.0, 0.8333, 0.1274], ["C", 0.0, 0.3333, 0.1274], ["Si", 0.1667, 0.6667, 0.1699], ["Si", 0.3333, 0.0, 0.1699], ["Si", 0.1667, 0.1667, 0.1699], ["Si", 0.3333, 0.5, 0.1699], ["Si", 0.5, 0.8333, 0.1699], ["Si", 0.5, 0.3333, 0.1699], ["Si", 0.6667, 0.6667, 0.1699], ["Si", 0.8333, 0.0, 0.1699], ["Si", 0.6667, 0.1667, 0.1699], ["Si", 0.8333, 0.5, 0.1699], ["Si", 0.0, 0.8333, 0.1699], ["Si", 0.0, 0.3333, 0.1699], ["C", 1.0, 0.5, 0.1839], ["C", 0.1667, 0.8333, 0.1839], ["C", 0.0, 0.0, 0.1839], ["C", 0.1667, 0.3333, 0.1839], ["C", 0.3333, 0.6667, 0.1839], ["C", 0.3333, 0.1667, 0.1839], ["C", 0.5, 0.5, 0.1839], ["C", 0.6667, 0.8333, 0.1839], ["C", 0.5, 1.0, 0.1839], ["C", 0.6667, 0.3333, 0.1839], ["C", 0.8333, 0.6667, 0.1839], ["C", 0.8333, 0.1667, 0.1839], ["Si", 1.0, 0.5, 0.2265], ["Si", 0.1667, 0.8333, 0.2265], ["Si", 0.0, 0.0, 0.2265], ["Si", 0.1667, 0.3333, 0.2265], ["Si", 0.3333, 0.6667, 0.2265], ["Si", 0.3333, 0.1667, 0.2265], ["Si", 0.5, 0.5, 0.2265], ["Si", 0.6667, 0.8333, 0.2265], ["Si", 0.5, 1.0, 0.2265], ["Si", 0.6667, 0.3333, 0.2265], ["Si", 0.8333, 0.6667, 0.2265], ["Si", 0.8333, 0.1667, 0.2265], ["C", 0.1667, 0.6667, 0.2406], ["C", 0.3333, 0.0, 0.2406], ["C", 0.1667, 0.1667, 0.2406], ["C", 0.3333, 0.5, 0.2406], ["C", 0.5, 0.8333, 0.2406], ["C", 0.5, 0.3333, 0.2406], ["C", 0.6667, 0.6667, 0.2406], ["C", 0.8333, 0.0, 0.2406], ["C", 0.6667, 0.1667, 0.2406], ["C", 0.8333, 0.5, 0.2406], ["C", 0.0, 0.8333, 0.2406], ["C", 0.0, 0.3333, 0.2406], ["H", 0.1667, 0.6667, 0.2647], ["H", 0.3333, 0.0, 0.2647], ["H", 0.1667, 0.1667, 0.2647], ["H", 0.3333, 0.5, 0.2647], ["H", 0.5, 0.8333, 0.2647], ["H", 0.5, 0.3333, 0.2647], ["H", 0.6667, 0.6667, 0.2647], ["H", 0.8333, 0.0, 0.2647], ["H", 0.6667, 0.1667, 0.2647], ["H", 0.8333, 0.5, 0.2647], ["H", 0.0, 0.8333, 0.2647], ["H", 0.0, 0.3333, 0.2647], ["O", 0.2427, 0.8021, 0.7024], ["Hf", 0.8373, 0.5681, 0.8815], ["Al", 0.6007, 0.1698, 0.6751], ["Hf", 0.2934, 0.4982, 0.9366], ["Hf", 0.9686, 0.1437, 0.8346], ["O", 0.7667, 0.0646, 0.8557], ["O", 0.5192, 0.012, 0.9614], ["O", 0.3553, 0.6803, 0.6527], ["O", 0.0397, 0.2737, 0.7095], ["O", 0.7594, 0.0799, 0.747], ["O", 0.0176, 0.7263, 0.9062], ["O", 0.452, 0.5008, 0.9108], ["O", 0.3104, 0.2763, 0.7078], ["O", 0.4306, 0.4216, 0.7784], ["O", 0.1403, 0.8252, 0.9624], ["Hf", 0.2926, 0.3109, 0.8192], ["O", 0.8524, 0.6914, 0.6522], ["N", 0.9514, 0.5295, 0.723], ["Hf", 0.6833, 0.9801, 0.9322], ["O", 0.2034, 0.9445, 0.7826], ["O", 0.8352, 0.9527, 0.7021], ["O", 0.6259, 0.4264, 0.7227], ["O", 0.8824, 0.771, 0.7709], ["Hf", 0.1266, 0.6617, 0.9365], ["Al", 0.832, 0.8329, 0.6724], ["O", 0.3233, 0.1609, 0.6525], ["O", 0.0246, 0.068, 0.7527], ["N", 0.1544, 0.1603, 0.8495], ["N", 0.9301, 0.6371, 0.8381], ["Al", 0.4572, 0.2603, 0.7233], ["Al", 0.5083, 0.8339, 0.6666], ["O", 0.997, 0.8963, 0.8172], ["O", 0.7391, 0.8074, 0.8471], ["Al", 0.9251, 0.1634, 0.7703], ["O", 0.9807, 0.489, 0.9623], ["N", 0.2726, 0.5928, 0.7468], ["Hf", 0.6353, 0.9051, 0.8249], ["N", 0.8517, 0.182, 0.9595], ["Al", 0.0096, 0.1693, 0.9427], ["O", 0.5236, 0.8401, 0.7056], ["Hf", 0.9429, 0.8576, 0.9264], ["N", 0.7231, 0.3408, 0.8474], ["Al", 0.3514, 0.7668, 0.7262], ["N", 0.2955, 0.6558, 0.9622], ["O", 0.8237, 0.6777, 0.9617], ["Hf", 0.8021, 0.254, 0.8749], ["Hf", 0.3688, 0.7876, 0.8847], ["O", 0.1457, 0.9741, 0.6996], ["Hf", 0.7867, 0.7022, 0.816], ["O", 0.6623, 0.3221, 0.6523], ["Hf", 0.4965, 0.1503, 0.9312], ["O", 0.6685, 0.8263, 0.6529], ["O", 0.1234, 0.0148, 0.9037], ["Hf", 0.5642, 0.6425, 0.8738], ["O", 0.1752, 0.3264, 0.6538], ["O", 0.7446, 0.242, 0.7021], ["O", 0.3988, 0.1786, 0.8845], ["O", 0.9716, 0.3322, 0.8419], ["Al", 0.0329, 0.9438, 0.7779], ["O", 0.3493, 0.9378, 0.9108], ["O", 0.0953, 0.244, 0.7972], ["O", 0.8981, 0.4319, 0.9055], ["Hf", 0.4602, 0.6127, 0.7645], ["Al", 0.3304, 0.3248, 0.6694], ["O", 0.1249, 0.2952, 0.913], ["Al", 0.5547, 0.3538, 0.7869], ["O", 0.4575, 0.2615, 0.82], ["N", 0.4976, 0.9956, 0.6548], ["O", 0.0107, 0.0154, 0.9632], ["O", 0.5962, 0.7265, 0.7976], ["Hf", 0.0313, 0.6967, 0.6875], ["N", 0.9241, 0.3443, 0.7726], ["Hf", 0.7551, 0.3117, 0.7451], ["O", 0.5171, 0.9979, 0.8152], ["Al", 0.6898, 0.913, 0.7271], ["O", 0.8317, 0.0283, 0.8002], ["O", 0.8438, 0.189, 0.6526], ["N", 0.232, 0.6066, 0.9044], ["O", 0.1693, 0.8433, 0.652], ["Hf", 0.9429, 0.3409, 0.6837], ["Al", 0.5503, 0.34, 0.8583], ["Hf", 0.7767, 0.6181, 0.739], ["O", 0.5531, 0.8152, 0.9033], ["O", 0.6689, 0.84, 0.9639], ["Al", 0.2518, 0.9873, 0.8856], ["O", 0.8771, 0.0121, 0.9174], ["Al", 0.0787, 0.5274, 0.7568], ["O", 0.8797, 0.7407, 0.7038], ["Hf", 0.0567, 0.093, 0.7079], ["O", 0.4524, 0.1254, 0.6996], ["N", 0.523, 0.2104, 0.7592], ["Hf", 0.1166, 0.791, 0.8203], ["Hf", 0.258, 0.2654, 0.8862], ["O", 0.2477, 0.8702, 0.8561], ["O", 0.6359, 0.7143, 0.7376], ["O", 0.6271, 0.4018, 0.8987], ["Hf", 0.4211, 0.0147, 0.7801], ["O", 0.0086, 0.5243, 0.6558], ["N", 0.7534, 0.6881, 0.904], ["Hf", 0.6363, 0.5227, 0.9358], ["O", 0.9806, 0.9891, 0.6538], ["O", 0.1613, 0.3247, 0.9655], ["Al", 0.819, 0.3261, 0.9408], ["O", 0.4803, 0.4732, 0.6533], ["O", 0.656, 0.5424, 0.8482], ["Al", 0.2969, 0.9854, 0.679], ["O", 0.462, 0.7435, 0.8494], ["N", 0.6765, 0.1578, 0.9125], ["O", 0.446, 0.8796, 0.7567], ["N", 0.7484, 0.4825, 0.7826], ["O", 0.0868, 0.6247, 0.7924], ["N", 0.3835, 0.432, 0.8556], ["Hf", 0.8886, 0.4435, 0.8137], ["O", 0.3556, 0.1699, 0.9606], ["O", 0.4804, 0.5086, 0.9651], ["N", 0.665, 0.3462, 0.9577]]}, "structure_after_r2scan": {"lattice_angstrom": [[9.228, 5.328, 0.0], [-9.228, 5.328, 0.0], [0.0, 0.0, 44.473]], "sites_fractional": [["Si", 0.0029, 0.5053, 0.6171], ["Si", 0.1688, 0.8363, 0.6156], ["Si", 0.9987, 0.9964, 0.6177], ["Si", 0.1693, 0.3332, 0.6165], ["Si", 0.3361, 0.666, 0.6165], ["Si", 0.3342, 0.1657, 0.616], ["Si", 0.4982, 0.4958, 0.6167], ["Si", 0.6667, 0.8296, 0.615], ["Si", 0.5013, 0.9994, 0.6164], ["Si", 0.6664, 0.331, 0.616], ["Si", 0.835, 0.6664, 0.6156], ["Si", 0.8337, 0.1651, 0.6148], ["C", 0.1689, 0.668, 0.6028], ["C", 0.3355, 0.0009, 0.602], ["C", 0.1654, 0.1646, 0.6031], ["C", 0.3333, 0.4991, 0.6021], ["C", 0.5017, 0.8329, 0.6018], ["C", 0.5004, 0.3318, 0.6017], ["C", 0.6662, 0.6633, 0.6023], ["C", 0.8339, 0.9981, 0.6022], ["C", 0.6675, 0.1652, 0.6015], ["C", 0.8348, 0.4995, 0.6028], ["C", 0.0011, 0.8335, 0.6017], ["C", 0.0027, 0.3362, 0.6033], ["Si", 0.1668, 0.6666, 0.5599], ["Si", 0.3339, 0.0004, 0.5596], ["Si", 0.166, 0.1659, 0.56], ["Si", 0.3332, 0.4997, 0.5598], ["Si", 0.5004, 0.8334, 0.5595], ["Si", 0.4998, 0.3329, 0.5596], ["Si", 0.6661, 0.6655, 0.5596], ["Si", 0.8334, 0.9994, 0.5596], ["Si", 0.6662, 0.1659, 0.5595], ["Si", 0.8337, 0.4999, 0.5598], ["Si", 0.0003, 0.8338, 0.5596], ["Si", 0.0009, 0.3346, 0.5599], ["C", 0.1667, 0.5, 0.5455], ["C", 0.3333, 0.8333, 0.5455], ["C", 0.1667, 1.0, 0.5455], ["C", 0.3333, 0.3333, 0.5455], ["C", 0.5, 0.6667, 0.5455], ["C", 0.5, 0.1667, 0.5455], ["C", 0.6667, 0.5, 0.5455], ["C", 0.8333, 0.8333, 0.5455], ["C", 0.6667, 1.0, 0.5455], ["C", 0.8333, 0.3333, 0.5455], ["C", 0.0, 0.6667, 0.5455], ["C", 0.0, 0.1667, 0.5455], ["Si", 0.1667, 0.5, 0.503], ["Si", 0.3333, 0.8333, 0.503], ["Si", 0.1667, 1.0, 0.503], ["Si", 0.3333, 0.3333, 0.503], ["Si", 0.5, 0.6667, 0.503], ["Si", 0.5, 0.1667, 0.503], ["Si", 0.6667, 0.5, 0.503], ["Si", 0.8333, 0.8333, 0.503], ["Si", 0.6667, 1.0, 0.503], ["Si", 0.8333, 0.3333, 0.503], ["Si", 0.0, 0.6667, 0.503], ["Si", 0.0, 0.1667, 0.503], ["C", 0.1667, 0.6667, 0.4888], ["C", 0.3333, 0.0, 0.4888], ["C", 0.1667, 0.1667, 0.4888], ["C", 0.3333, 0.5, 0.4888], ["C", 0.5, 0.8333, 0.4888], ["C", 0.5, 0.3333, 0.4888], ["C", 0.6667, 0.6667, 0.4888], ["C", 0.8333, 0.0, 0.4888], ["C", 0.6667, 0.1667, 0.4888], ["C", 0.8333, 0.5, 0.4888], ["C", 0.0, 0.8333, 0.4888], ["C", 0.0, 0.3333, 0.4888], ["Si", 0.1667, 0.6667, 0.4463], ["Si", 0.3333, 0.0, 0.4463], ["Si", 0.1667, 0.1667, 0.4463], ["Si", 0.3333, 0.5, 0.4463], ["Si", 0.5, 0.8333, 0.4463], ["Si", 0.5, 0.3333, 0.4463], ["Si", 0.6667, 0.6667, 0.4463], ["Si", 0.8333, 0.0, 0.4463], ["Si", 0.6667, 0.1667, 0.4463], ["Si", 0.8333, 0.5, 0.4463], ["Si", 0.0, 0.8333, 0.4463], ["Si", 0.0, 0.3333, 0.4463], ["C", 1.0, 0.5, 0.4323], ["C", 0.1667, 0.8333, 0.4323], ["C", 0.0, 0.0, 0.4323], ["C", 0.1667, 0.3333, 0.4323], ["C", 0.3333, 0.6667, 0.4323], ["C", 0.3333, 0.1667, 0.4323], ["C", 0.5, 0.5, 0.4323], ["C", 0.6667, 0.8333, 0.4323], ["C", 0.5, 1.0, 0.4323], ["C", 0.6667, 0.3333, 0.4323], ["C", 0.8333, 0.6667, 0.4323], ["C", 0.8333, 0.1667, 0.4323], ["Si", 1.0, 0.5, 0.3897], ["Si", 0.1667, 0.8333, 0.3897], ["Si", 0.0, 0.0, 0.3897], ["Si", 0.1667, 0.3333, 0.3897], ["Si", 0.3333, 0.6667, 0.3897], ["Si", 0.3333, 0.1667, 0.3897], ["Si", 0.5, 0.5, 0.3897], ["Si", 0.6667, 0.8333, 0.3897], ["Si", 0.5, 1.0, 0.3897], ["Si", 0.6667, 0.3333, 0.3897], ["Si", 0.8333, 0.6667, 0.3897], ["Si", 0.8333, 0.1667, 0.3897], ["C", 0.1667, 0.6667, 0.3756], ["C", 0.3333, 0.0, 0.3756], ["C", 0.1667, 0.1667, 0.3756], ["C", 0.3333, 0.5, 0.3756], ["C", 0.5, 0.8333, 0.3756], ["C", 0.5, 0.3333, 0.3756], ["C", 0.6667, 0.6667, 0.3756], ["C", 0.8333, 0.0, 0.3756], ["C", 0.6667, 0.1667, 0.3756], ["C", 0.8333, 0.5, 0.3756], ["C", 0.0, 0.8333, 0.3756], ["C", 0.0, 0.3333, 0.3756], ["H", 0.1667, 0.6667, 0.3515], ["H", 0.3333, 0.0, 0.3515], ["H", 0.1667, 0.1667, 0.3515], ["H", 0.3333, 0.5, 0.3515], ["H", 0.5, 0.8333, 0.3515], ["H", 0.5, 0.3333, 0.3515], ["H", 0.6667, 0.6667, 0.3515], ["H", 0.8333, 0.0, 0.3515], ["H", 0.6667, 0.1667, 0.3515], ["H", 0.8333, 0.5, 0.3515], ["H", 0.0, 0.8333, 0.3515], ["H", 0.0, 0.3333, 0.3515], ["Si", 0.9961, 0.4972, 0.0007], ["Si", 0.1613, 0.8323, 0.9996], ["Si", 0.0007, 0.0007, 0.0008], ["Si", 0.1654, 0.3316, 0.0024], ["Si", 0.3263, 0.6651, 1.0], ["Si", 0.3368, 0.1667, 0.9973], ["Si", 0.4946, 0.5015, 0.0021], ["Si", 0.6656, 0.8325, 0.001], ["Si", 0.5018, 0.9991, 0.9988], ["Si", 0.6651, 0.3341, 0.9979], ["Si", 0.8302, 0.6673, 0.9999], ["Si", 0.8355, 0.167, 0.9987], ["C", 0.161, 0.6663, 0.0144], ["C", 0.333, 0.9986, 0.0124], ["C", 0.1694, 0.1656, 0.0139], ["C", 0.3295, 0.5001, 0.0154], ["C", 0.4975, 0.8321, 0.0137], ["C", 0.4992, 0.334, 0.0132], ["C", 0.6648, 0.6658, 0.0147], ["C", 0.8338, 0.0008, 0.0142], ["C", 0.6672, 0.1678, 0.0129], ["C", 0.8307, 0.5, 0.0134], ["C", 0.9968, 0.8331, 0.0141], ["C", 0.9989, 0.3331, 0.0146], ["Si", 0.1654, 0.6666, 0.0566], ["Si", 0.3333, 0.9998, 0.0557], ["Si", 0.1678, 0.1662, 0.0565], ["Si", 0.3325, 0.5001, 0.0572], ["Si", 0.4992, 0.8333, 0.0563], ["Si", 0.4999, 0.3329, 0.0561], ["Si", 0.6666, 0.6665, 0.0569], ["Si", 0.8334, 0.0006, 0.0565], ["Si", 0.667, 0.167, 0.0558], ["Si", 0.8325, 0.4998, 0.0562], ["Si", 0.9992, 0.833, 0.0566], ["Si", 0.9994, 0.3332, 0.0568], ["C", 0.1667, 0.5, 0.0706], ["C", 0.3333, 0.8333, 0.0706], ["C", 0.1667, 1.0, 0.0706], ["C", 0.3333, 0.3333, 0.0706], ["C", 0.5, 0.6667, 0.0706], ["C", 0.5, 0.1667, 0.0706], ["C", 0.6667, 0.5, 0.0706], ["C", 0.8333, 0.8333, 0.0706], ["C", 0.6667, 1.0, 0.0706], ["C", 0.8333, 0.3333, 0.0706], ["C", 0.0, 0.6667, 0.0706], ["C", 0.0, 0.1667, 0.0706], ["Si", 0.1667, 0.5, 0.1132], ["Si", 0.3333, 0.8333, 0.1132], ["Si", 0.1667, 1.0, 0.1132], ["Si", 0.3333, 0.3333, 0.1132], ["Si", 0.5, 0.6667, 0.1132], ["Si", 0.5, 0.1667, 0.1132], ["Si", 0.6667, 0.5, 0.1132], ["Si", 0.8333, 0.8333, 0.1132], ["Si", 0.6667, 1.0, 0.1132], ["Si", 0.8333, 0.3333, 0.1132], ["Si", 0.0, 0.6667, 0.1132], ["Si", 0.0, 0.1667, 0.1132], ["C", 0.1667, 0.6667, 0.1274], ["C", 0.3333, 0.0, 0.1274], ["C", 0.1667, 0.1667, 0.1274], ["C", 0.3333, 0.5, 0.1274], ["C", 0.5, 0.8333, 0.1274], ["C", 0.5, 0.3333, 0.1274], ["C", 0.6667, 0.6667, 0.1274], ["C", 0.8333, 0.0, 0.1274], ["C", 0.6667, 0.1667, 0.1274], ["C", 0.8333, 0.5, 0.1274], ["C", 0.0, 0.8333, 0.1274], ["C", 0.0, 0.3333, 0.1274], ["Si", 0.1667, 0.6667, 0.1699], ["Si", 0.3333, 0.0, 0.1699], ["Si", 0.1667, 0.1667, 0.1699], ["Si", 0.3333, 0.5, 0.1699], ["Si", 0.5, 0.8333, 0.1699], ["Si", 0.5, 0.3333, 0.1699], ["Si", 0.6667, 0.6667, 0.1699], ["Si", 0.8333, 0.0, 0.1699], ["Si", 0.6667, 0.1667, 0.1699], ["Si", 0.8333, 0.5, 0.1699], ["Si", 0.0, 0.8333, 0.1699], ["Si", 0.0, 0.3333, 0.1699], ["C", 1.0, 0.5, 0.1839], ["C", 0.1667, 0.8333, 0.1839], ["C", 0.0, 0.0, 0.1839], ["C", 0.1667, 0.3333, 0.1839], ["C", 0.3333, 0.6667, 0.1839], ["C", 0.3333, 0.1667, 0.1839], ["C", 0.5, 0.5, 0.1839], ["C", 0.6667, 0.8333, 0.1839], ["C", 0.5, 1.0, 0.1839], ["C", 0.6667, 0.3333, 0.1839], ["C", 0.8333, 0.6667, 0.1839], ["C", 0.8333, 0.1667, 0.1839], ["Si", 1.0, 0.5, 0.2265], ["Si", 0.1667, 0.8333, 0.2265], ["Si", 0.0, 0.0, 0.2265], ["Si", 0.1667, 0.3333, 0.2265], ["Si", 0.3333, 0.6667, 0.2265], ["Si", 0.3333, 0.1667, 0.2265], ["Si", 0.5, 0.5, 0.2265], ["Si", 0.6667, 0.8333, 0.2265], ["Si", 0.5, 1.0, 0.2265], ["Si", 0.6667, 0.3333, 0.2265], ["Si", 0.8333, 0.6667, 0.2265], ["Si", 0.8333, 0.1667, 0.2265], ["C", 0.1667, 0.6667, 0.2406], ["C", 0.3333, 0.0, 0.2406], ["C", 0.1667, 0.1667, 0.2406], ["C", 0.3333, 0.5, 0.2406], ["C", 0.5, 0.8333, 0.2406], ["C", 0.5, 0.3333, 0.2406], ["C", 0.6667, 0.6667, 0.2406], ["C", 0.8333, 0.0, 0.2406], ["C", 0.6667, 0.1667, 0.2406], ["C", 0.8333, 0.5, 0.2406], ["C", 0.0, 0.8333, 0.2406], ["C", 0.0, 0.3333, 0.2406], ["H", 0.1667, 0.6667, 0.2647], ["H", 0.3333, 0.0, 0.2647], ["H", 0.1667, 0.1667, 0.2647], ["H", 0.3333, 0.5, 0.2647], ["H", 0.5, 0.8333, 0.2647], ["H", 0.5, 0.3333, 0.2647], ["H", 0.6667, 0.6667, 0.2647], ["H", 0.8333, 0.0, 0.2647], ["H", 0.6667, 0.1667, 0.2647], ["H", 0.8333, 0.5, 0.2647], ["H", 0.0, 0.8333, 0.2647], ["H", 0.0, 0.3333, 0.2647], ["O", 0.2528, 0.8015, 0.7006], ["Hf", 0.8356, 0.5484, 0.883], ["Al", 0.6235, 0.1726, 0.6747], ["Hf", 0.2952, 0.4909, 0.937], ["Hf", 0.9603, 0.096, 0.8359], ["O", 0.7631, 0.0343, 0.8567], ["O", 0.5199, 0.0067, 0.9615], ["O", 0.3539, 0.6782, 0.6528], ["O", 0.0508, 0.2507, 0.7087], ["O", 0.7487, 0.0668, 0.7468], ["O", 0.0094, 0.7077, 0.9077], ["O", 0.4422, 0.47, 0.9103], ["O", 0.356, 0.3119, 0.7096], ["O", 0.4308, 0.4017, 0.7797], ["O", 0.1368, 0.8191, 0.9629], ["Hf", 0.2892, 0.2893, 0.8196], ["O", 0.8441, 0.6796, 0.6524], ["N", 0.9789, 0.5585, 0.7271], ["Hf", 0.6774, 0.9651, 0.9323], ["O", 0.1969, 0.9558, 0.7884], ["O", 0.8211, 0.9372, 0.7007], ["O", 0.6631, 0.4202, 0.7248], ["O", 0.8955, 0.762, 0.7743], ["Hf", 0.1302, 0.6579, 0.9375], ["Al", 0.8236, 0.8167, 0.6722], ["O", 0.3294, 0.1661, 0.6533], ["O", 0.9972, 0.0366, 0.7518], ["N", 0.159, 0.1415, 0.8507], ["N", 0.9322, 0.6211, 0.8399], ["Al", 0.4834, 0.2685, 0.7237], ["Al", 0.504, 0.8279, 0.6684], ["O", 0.9822, 0.8826, 0.8221], ["O", 0.7132, 0.7688, 0.8442], ["Al", 0.9204, 0.1431, 0.7715], ["O", 0.9813, 0.4854, 0.9626], ["N", 0.278, 0.5875, 0.7471], ["Hf", 0.6191, 0.8794, 0.8234], ["N", 0.8514, 0.1741, 0.9597], ["Al", 0.0063, 0.1583, 0.9425], ["O", 0.5197, 0.8313, 0.7079], ["Hf", 0.9385, 0.844, 0.9272], ["N", 0.7316, 0.3215, 0.8488], ["Al", 0.3478, 0.7653, 0.7282], ["N", 0.2971, 0.6484, 0.9625], ["O", 0.8197, 0.6693, 0.9623], ["Hf", 0.8115, 0.2316, 0.8754], ["Hf", 0.367, 0.777, 0.8854], ["O", 0.1779, 0.9954, 0.7011], ["Hf", 0.7889, 0.6704, 0.8171], ["O", 0.6655, 0.3201, 0.6521], ["Hf", 0.4995, 0.1465, 0.9307], ["O", 0.6624, 0.8184, 0.653], ["O", 0.1197, 0.9983, 0.905], ["Hf", 0.5508, 0.6187, 0.8725], ["O", 0.1726, 0.3296, 0.6545], ["O", 0.7797, 0.2506, 0.6997], ["O", 0.399, 0.1669, 0.8844], ["O", 0.9702, 0.2966, 0.8404], ["Al", 0.0237, 0.9471, 0.7831], ["O", 0.346, 0.9266, 0.9115], ["O", 0.0837, 0.1873, 0.7968], ["O", 0.8998, 0.4135, 0.9055], ["Hf", 0.4606, 0.5864, 0.7604], ["Al", 0.3397, 0.3284, 0.671], ["O", 0.1186, 0.2798, 0.9126], ["Al", 0.5625, 0.3475, 0.7888], ["O", 0.46, 0.2441, 0.8214], ["N", 0.5005, 0.9939, 0.6557], ["O", 0.0097, 0.0089, 0.9635], ["O", 0.5562, 0.7129, 0.7941], ["Hf", 0.0422, 0.6942, 0.6872], ["N", 0.9287, 0.3293, 0.7721], ["Hf", 0.7505, 0.2692, 0.7439], ["O", 0.5133, 0.986, 0.8167], ["Al", 0.6868, 0.8917, 0.728], ["O", 0.8195, 0.0028, 0.7996], ["O", 0.8403, 0.1712, 0.6516], ["N", 0.2302, 0.596, 0.9049], ["O", 0.1734, 0.8477, 0.6524], ["Hf", 0.9758, 0.3243, 0.6787], ["Al", 0.5575, 0.313, 0.8596], ["Hf", 0.8192, 0.6104, 0.7408], ["O", 0.5452, 0.7943, 0.9049], ["O", 0.6701, 0.8342, 0.9647], ["Al", 0.2495, 0.9776, 0.8861], ["O", 0.8722, 0.9982, 0.9177], ["Al", 0.0852, 0.5232, 0.7583], ["O", 0.9007, 0.7504, 0.7045], ["Hf", 0.0386, 0.0581, 0.708], ["O", 0.4799, 0.1328, 0.7003], ["N", 0.5354, 0.2074, 0.7609], ["Hf", 0.1145, 0.7815, 0.8213], ["Hf", 0.2602, 0.2609, 0.8866], ["O", 0.2425, 0.858, 0.8568], ["O", 0.6467, 0.7082, 0.7376], ["O", 0.6257, 0.3779, 0.9009], ["Hf", 0.4126, 0.0229, 0.7848], ["O", 0.0119, 0.5171, 0.6561], ["N", 0.7481, 0.6694, 0.9042], ["Hf", 0.6326, 0.5095, 0.9361], ["O", 0.9772, 0.9772, 0.6547], ["O", 0.1609, 0.32, 0.9653], ["Al", 0.8205, 0.3169, 0.941], ["O", 0.4798, 0.4761, 0.6528], ["O", 0.6472, 0.5113, 0.8505], ["Al", 0.3169, 0.9895, 0.6796], ["O", 0.4537, 0.7276, 0.8505], ["N", 0.6742, 0.1424, 0.9119], ["O", 0.4051, 0.8894, 0.7568], ["N", 0.7544, 0.4818, 0.7879], ["O", 0.0899, 0.6119, 0.7946], ["N", 0.368, 0.4221, 0.8542], ["Hf", 0.8938, 0.4255, 0.8148], ["O", 0.3593, 0.1678, 0.9604], ["O", 0.4818, 0.5086, 0.9651], ["N", 0.6683, 0.3392, 0.9582]]}, "definitions": "The barrier for holes is the channel's valence edge less the insulator's, and that for electrons is the insulator's conduction edge less the channel's. By our own rule, the glass's valence edge passes over one filled level for every 20 anions, which in oxides usually puts it 0.2 to 0.7 eV under the highest, and with nitrogen can put it further. Its conduction edge passes over up to as many empty levels that are spread over fewer than ten atoms.", "run_times": ["r²SCAN and HSE06 on the channel's crystal (8 atoms): 8 s on 16 vCPUs (Intel Xeon).", "melt, quench and vibrations of the glass with PET-MAD, 6 runs (111 atoms): 2,793 to 2,860 s each on 4 vCPUs (AMD EPYC).", "r²SCAN relaxation of the glass in the DFT code, 6 runs (111 atoms): 184 to 657 s each on 16 vCPUs (Intel Xeon).", "levels of the glass in the DFT code, once with HSE06 and twice with dielectric-dependent PBE0, 6 runs (111 atoms): 548 to 743 s each on 16 vCPUs (Intel Xeon).", "melt and quench of the insulator on the channel with PET-MAD, 10 runs (284 atoms): 650 to 2,319 s each on 16 vCPUs (AMD EPYC, Intel Xeon).", "r²SCAN relaxation of the stack in the DFT code, 10 runs (380 atoms): 240 to 732 s each on 16 vCPUs (Intel Xeon)."]}